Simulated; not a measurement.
{"reaction": "[GeF2]2 → 2 GeF2", "what": "Splitting the dimer of germanium difluoride, in the gas", "about": "Each species is calculated as one uncharged molecule in vacuum, in its lowest form found, whatever its form in a real solid, liquid or vapour. Molecules are chosen to fill series, and some have never been made.", "series": ["Splitting the dimer of MF2, in the gas", "Splitting the dimer of GeZ2, in the gas"], "method": {"program": "The DFT code, in Gaussian basis sets, with all electrons and scalar relativity (X2C).", "structures": "Shapes, conformers and spins were searched with the learned potential OrbMol-v2. The lowest few of each spin were then relaxed in PBE0-D3(BJ), which also gave the harmonic vibrations. That used x2c-TZVPPall on C and H, and the energies' basis on other atoms.", "energies": "Single points on those structures, each with a search for lower electronic states, in x2c-TZVPPall (quadruple zeta from K on) with added diffuse functions, and with no counterpoise correction. Open shells are unrestricted, and so is a singlet where that lowers it. Each species has the spin that is lowest in ωB97M-V, which is the main method. ωB97M(2) is a double hybrid.", "CCSD(T)": "On restricted Hartree–Fock orbitals, in x2c-TZVPPall, plus MP2's change on going to x2c-QZVPPall with added diffuse functions. Hf to Hg instead have cc-pwCVTZ-PP and cc-pwCVQZ-PP, with core potentials. The valence is correlated, with any shells just under it, and the rest is frozen. It isn't extrapolated to a complete basis.", "thermal_terms": "An ideal gas at 1 bar, of rigid rotors with PBE0-D3(BJ)'s unscaled harmonic vibrations. The entropy of modes under about 100 cm⁻¹ is damped by Grimme's formula. Only one conformer counts, so entropies and free energies of floppy molecules are rough. All the methods share these terms, and the spin–orbit shift.", "charges_and_bond_orders": "Intrinsic charges and spin populations come from the DFT code's own form of intrinsic atomic orbitals, and bond orders are Wiberg–Mayer indices in similar orbitals.", "spin_orbit_coupling": "Only degenerate radicals' first-order lowering is counted, from their PBE0 orbitals, or for a free atom from the DFT code's built-in PBE atom."}, "check_against_measurements": "This reaction counts as unchecked, as the check had too few cases like it. On 20 measured enthalpies of splitting dimers (halides of Li, Na, K, Al, Ga, In, Sn and Fe, and Al2Me6), ωB97M-V is off by a mean of 5 kJ/mol (3.1%), and passes the marks that were set beforehand.", "check_of_the_search": "Of 139 random reactions that were searched again, with 2.5 times the effort and other random starts, 0 of 263 species and 2 of 32 saddles came out over 4 kJ/mol lower. The largest fall in a barrier was 41 kJ/mol (13%). The reaction enthalpies moved by a mean of 0.1 kJ/mol (0.04%). That leaves out 1 whose repeat hadn't ended.", "products_less_reactants": {"enthalpy_at_298_K_kJ_per_mol": {"ωB97M-V": 94.6, "PBE0-D3(BJ)": 89.0, "r²SCAN-D4": 97.7, "ωB97M(2)": 88.2, "CCSD(T)": 86.9}, "agreement": "The 5 values agree on its sign. They span 11 kJ/mol, or 11% of ωB97M-V's.", "its_parts_kJ_per_mol": {"ωB97M-V electronic energy": 98.7, "spin–orbit shift": 0.0, "PBE0-D3(BJ) zero-point energy": -3.8, "heating to 298 K": -0.3}, "PBE0-D3(BJ)_entropy_at_298_K_J_per_mol_K": 167, "ωB97M-V_Gibbs_energy_at_1_bar_kJ_per_mol": {"298 K": 45, "500 K": 11, "700 K": -22}, "D3(BJ)_dispersion's_part_of_PBE0's_value_kJ_per_mol": 6.5}, "ceilings_on_the_rate": {"method": "A rough ceiling, as no path was searched: the equilibrium constant, times the rate at which the two products would rejoin if every collision of hard spheres 5 Å across did so, and at most kT/h. A barrier to rejoining, a change of spin or the need to line up makes the real rate lower, perhaps by powers of ten. It's the forward rate alone, in the high-pressure limit, so a small molecule at a reactor's pressure can be far slower, and a surface far faster. The rates aren't checked against measurements, and an error of 10 kJ/mol changes one 8-fold at 300 °C. The methods share their entropies, whose error can be tenfold too, and isn't in the spread.", "200 °C": {"log10_of_the_rate_per_s": {"ωB97M-V": 7.7, "PBE0-D3(BJ)": 8.4, "r²SCAN-D4": 7.4, "ωB97M(2)": 8.5, "CCSD(T)": 8.6}, "spread_across_methods_in_powers_of_ten": 1.2, "in_ωB97M-V": {"set_by": "the products' parting", "ΔH_kJ_per_mol": 92, "log10_of_the_prefactor_of_exp(−ΔH/RT)_per_s": 17.8}}, "300 °C": {"log10_of_the_rate_per_s": {"ωB97M-V": 9.5, "PBE0-D3(BJ)": 10.0, "r²SCAN-D4": 9.2, "ωB97M(2)": 10.1, "CCSD(T)": 10.2}, "spread_across_methods_in_powers_of_ten": 1.0, "in_ωB97M-V": {"set_by": "the products' parting", "ΔH_kJ_per_mol": 90, "log10_of_the_prefactor_of_exp(−ΔH/RT)_per_s": 17.7}}, "400 °C": {"log10_of_the_rate_per_s": {"ωB97M-V": 10.7, "PBE0-D3(BJ)": 11.2, "r²SCAN-D4": 10.5, "ωB97M(2)": 11.2, "CCSD(T)": 11.3}, "spread_across_methods_in_powers_of_ten": 0.8, "in_ωB97M-V": {"set_by": "the products' parting", "ΔH_kJ_per_mol": 88, "log10_of_the_prefactor_of_exp(−ΔH/RT)_per_s": 17.6}}}, "species": [{"species": "[GeF2]2", "name": "germanium difluoride dimer", "formula": "F4Ge2", "spin": "singlet", "starts_relaxed": {"by the learned potential": 48, "by DFT, until clearly higher": 4}, "in_PBE0-D3(BJ)": {"bonds_to_the_centre": [{"ligand": "F", "count": 2, "binds": "bridging", "distances_Å": {"Ge–F": [1.975, 1.976]}, "sum_of_those_bonds'_orders": 0.82, "ligand's_intrinsic_charge_e": -0.51}, {"ligand": "F", "count": 2, "distances_Å": {"Ge–F": 1.746}, "bond_order": 0.74, "relaxed_force_constant_N_per_m": 379, "ligand's_intrinsic_charge_e": -0.55}], "angles_degrees": {"F–Ge–F": [76, 92]}, "distance_between_the_centres_Å": 3.113, "bond_order_between_the_centres": 0.07, "centre's_charge_e": {"intrinsic": 1.06, "Bader": 1.5}, "dipole_moment_D": 0.02, "highest_filled_level_eV": -8.55, "orbital_gap_eV": 6.62, "zero_point_energy_kJ_per_mol": 23.0, "entropy_at_298_K_J_per_mol_K": 375, "strongest_harmonic_infrared_bands_[cm⁻¹,km/mol]": [[134, 6], [278, 14], [369, 73], [400, 407], [672, 216]], "atoms_Å": "Ge 0.000 0.000 0.000; F -0.146 -0.787 -1.806; F 1.625 0.555 -0.314; Ge 0.456 -2.653 -1.563; F 0.616 -1.862 0.240; F -1.172 -3.193 -1.241"}}, {"species": "GeF2", "name": "germanium difluoride", "formula": "F2Ge", "spin": "singlet", "spins_tried": ["singlet", "triplet"], "starts_relaxed": {"by the learned potential": 14, "by DFT, until clearly higher": 6}, "in_PBE0-D3(BJ)": {"bonds_to_the_centre": [{"ligand": "F", "count": 2, "distances_Å": {"Ge–F": 1.742}, "bond_order": 0.76, "relaxed_force_constant_N_per_m": 398, "ligand's_intrinsic_charge_e": -0.55}], "angles_degrees": {"F–Ge–F": [97]}, "centre's_charge_e": {"intrinsic": 1.09, "Bader": 1.46}, "dipole_moment_D": 2.6, "highest_filled_level_eV": -9.11, "orbital_gap_eV": 6.49, "zero_point_energy_kJ_per_mol": 9.6, "entropy_at_298_K_J_per_mol_K": 271, "strongest_harmonic_infrared_bands_[cm⁻¹,km/mol]": [[257, 12], [658, 145], [686, 101]], "atoms_Å": "Ge 0.000 0.000 0.000; F -1.581 -0.690 0.245; F 0.620 -1.236 -1.060"}}], "notes_on_the_results": {"remarks": ["The dimer is bridged by 2 F."]}, "run_times": ["search over shapes, conformers and spins, with the learned potential OrbMol-v2, 2 runs (3 to 6 atoms): 11 to 36 s each on 4 vCPUs (AMD EPYC).", "PBE0-D3(BJ) relaxations and vibrations, in the DFT code, 2 runs (3 to 6 atoms): 91 to 272 s each on 4 vCPUs (AMD EPYC).", "single points in four functionals, with PBE0's charges and bond orders, in the DFT code, 2 runs (3 to 6 atoms): 25 to 70 s each on 4 vCPUs (AMD EPYC).", "CCSD(T) in a triple-zeta basis, and MP2 in a quadruple-zeta one, in the DFT code (6 atoms): 61 s on 8 vCPUs (AMD EPYC).", "CCSD(T) in a triple-zeta basis, and MP2 in a quadruple-zeta one, in the DFT code (3 atoms): 9 s on 4 vCPUs (AMD EPYC)."]}